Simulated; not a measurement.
{"formula": "LiGeTaO5", "space_group": "P2_1/c", "property": "orbital make-up of the electronic states", "method": {"name": "r²SCAN, with Löwdin's projections of the states", "program": "our DFT code", "known_error": "In our tests on 61 crystals, our DFT code and VASP agreed within 0.05 eV on a centre and 1 point on a share nine times in ten, but another choice of orbitals often changes a share by 10 to 60% of itself, and typically moves a centre by 0.1 eV, or by 0.3 for an early metal's d and 0.7 for a metal's p."}, "notes": ["Our DFT code projects the states on free atoms' orbitals, made orthogonal by Löwdin's method, and our own script averages over energy, so counts and shares are approximate.", "A shell's centre is the mean energy of the middle 80% of its filled states, over all its element's atoms, and its marks are the means around their 10% and 90% points. Its count includes its share of the bonds, so a formally empty shell has one too.", "What a shell has below the lowest energy that is counted, as in the 2s bands of N, O and F, is left out, so its count can be short.", "Energies are from the valence-band top, and states are counted down to −12 eV, or −17 for Ge 4s. A shell may have gaps between its marks, so its centre is a mean and needn't be a level. Weight in a distant band can pull a mark far out, and the centre too.", "The shares of the highest filled and the lowest empty state are means over any states that are degenerate with them. Those within 0.3 eV can differ, since a flatter band nearby can outweigh that state.", "The rest of the states lies in shells that aren't named, such as most elements' outer s, or in no orbital, as between the atoms. Most metals' empty p shells aren't projected on, so their neighbours' counts and shares take in part of that weight.", "These states are calculated without spin–orbit coupling, which would split Ta 5d.", "The remaining notes are on the crystal's structure and ground state.", "In a wide-gap oxide of Ti, V, Nb, Ta, Mo or W, the gap in r²SCAN is typically 0 to 15% below the measured edge of absorption, by our tests."], "values": {"filled_shells": {"Ge 4s": {"electrons_per_atom": 0.5, "centre_eV": -7.21, "lower_mark_eV": -7.6, "upper_mark_eV": -5.4}, "Ge 4p": {"electrons_per_atom": 0.9, "centre_eV": -4.06, "lower_mark_eV": -5.2, "upper_mark_eV": -1.8}, "Ta 5d": {"electrons_per_atom": 2.3, "centre_eV": -3.63, "lower_mark_eV": -5.7, "upper_mark_eV": -1.8}, "O 2p": {"electrons_per_atom": 5.0, "centre_eV": -2.26, "lower_mark_eV": -5.2, "upper_mark_eV": -0.6}}, "shares_within_0.3_eV_of_the_valence_band_top_percent": {"O 2p": 98, "Ta 5d": 1, "the rest": 1}, "shares_within_0.3_eV_of_the_conduction_band_bottom_percent": {"Ta 5d": 72, "O 2p": 15, "Ge 4s": 5, "Ge 4p": 3, "the rest": 6}, "shares_of_the_highest_filled_state_percent": {"O 2p": 98, "Ta 5d": 1, "the rest": 1}, "shares_of_the_lowest_empty_state_percent": {"Ta 5d": 81, "O 2p": 12, "Ge 4p": 3, "Ge 4s": 1, "the rest": 4}}, "structure": {"cell": {"a": 7.597, "b": 8.067, "c": 7.535, "beta": 119.61}, "sites": [["Li", "4e", 0.25, 0.0585, 0.4551], ["Ge", "4e", 0.2498, 0.1126, 0.0082], ["Ta", "4e", 0.2495, 0.7411, 0.2421], ["O", "4e", 0.0516, 0.2443, 0.3994], ["O", "4e", 0.2456, 0.511, 0.6959], ["O", "4e", 0.2515, 0.5129, 0.3204], ["O", "4e", 0.2512, 0.6809, 0.9993], ["O", "4e", 0.449, 0.2451, 0.6005]], "relaxed_in": "r²SCAN", "starting_structure": "a measured one from the Crystallography Open Database"}, "ground_state": {"method": "r²SCAN", "program": "our DFT code", "energy_above_hull_meV_per_atom": 5, "magnetic_order": "none"}, "run_times": {"this_property": ["Our DFT code, r²SCAN single point with density of states (32 atoms, 48 k-points, 567-point k-mesh for the density of states): 62 s on 16 vCPUs (AMD EPYC)."]}}